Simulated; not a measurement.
{"formula": "AgInSe2", "space_group": "I-42d", "property": "infrared spectrum", "method": {"name": "r²SCAN+rVV10, from the harmonic vibrations at Γ and the Born charges, with the response to a field in r²SCAN", "program": "dft", "known_error": "In our tests of r²SCAN on 200 measured infrared and Raman lines of 41 crystals, half of the frequencies were within 1.6% and nine in ten within 7%, soft ones worst, but no intensity was compared with a measurement."}, "notes": ["By symmetry, the optical modes are A1 + 3B1, seen in Raman spectra alone; 3B2 + 6E, seen in both Raman and infrared spectra; and 2A2, seen in neither.", "The lines are at their harmonic, transverse frequencies. Stability away from Γ wasn't calculated. Only some are described one by one, mostly the strongest. Intensities are areas, averaged over directions and for a mole of the formula as it's written. A relative one has the largest as 100. Brackets give the direction of the field that is absorbed. Only the main shares of the kinetic energy are given. A line with no motion named may still stretch bonds.", "The remaining notes are on the crystal's structure and ground state.", "r²SCAN+rVV10 puts Cu's and Ag's filled d levels too high, so such a compound's gap is typically 0.6 to 1.1 eV too narrow, and can close."], "caution": "Some of these results are doubtful; see the notes after them.", "structure": {"cell": {"a": 6.124, "c": 11.774}, "sites": [["Ag", "4a", 0, 0, 0], ["In", "4b", 0, 0, 0.5], ["Se", "8d", 0.2556, 0.25, 0.125]], "relaxed_in": "r²SCAN+rVV10", "starting_structure": "a measured one from the Crystallography Open Database"}, "values": {"infrared_active_lines": 9, "strongest_line_cm-1": null}, "measured": ["The measured highest infrared-active phonon that isn't an LO mode is 219 cm⁻¹, the highest seen with light polarised across c, at room temperature, by far-infrared reflectivity, on a single crystal (Nikolic et al., Fizika, 1978).", "A measured frequency includes anharmonicity, which a harmonic one leaves out, and a mode that the measurement doesn't see can lie higher."], "ground_state": {"method": "r²SCAN+rVV10", "program": "dft", "energy_above_hull_meV_per_atom": 0, "magnetic_order": "none"}, "notes_on_the_results": {"notes": ["The response to a field didn't converge with the k-points. The DFT code puts the error of ε∞ at 2.3. So the spectrum's numbers are only as calculated, and none but the number of lines counts as a value.", "Of the other modes, the infrared spectrum allows those at 42 and 61 cm⁻¹, and forbids those at 51, 128, 151, 167, 191 and 205 cm⁻¹.", "The Born charges, as means over directions and each element's atoms, are 1.26 for Ag, 2.85 for In and −2.06 for Se.", "The lowest frequency is too near zero to tell whether the crystal would distort, since for such a vibration a real one under 20 cm⁻¹ can't be told from an imaginary one.", "The highest longitudinal wave lies at 228 cm⁻¹."]}, "run_times": {"this_property": ["r²SCAN+rVV10 finite-difference Γ-point phonons with their ground state (8 atoms, 200 k-points): 2.4 min on 16 vCPUs (AMD EPYC).", "r²SCAN DFPT permittivity and Born charges with their ground state (8 atoms, 200 k-points, 800-point k-mesh for the field's response in a reduced basis): 5.4 min on 16 vCPUs (Intel Xeon).", "r²SCAN DFPT permittivity and Born charges with their ground state (8 atoms, 800 k-points, 1,920-point k-mesh for the field's response in a reduced basis): 10 min on 32 vCPUs (Intel Xeon).", "Together these used 7.5 vCPU-hours."]}}